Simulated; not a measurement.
{"formula": "Ag4SnF10", "space_group": "I4/m", "property": "orbital make-up of the electronic states", "method": {"name": "r²SCAN, with Löwdin's projections of the states", "program": "our DFT code", "known_error": "In our tests on 61 crystals, our DFT code and VASP agreed within 0.05 eV on a centre and 1 point on a share nine times in ten, but another choice of orbitals often changes a share by 10 to 60% of itself, and typically moves a centre by 0.1 eV, or by 0.3 for an early metal's d and 0.7 for a metal's p."}, "notes": ["Our DFT code projects the states on free atoms' orbitals, made orthogonal by Löwdin's method, and our own script averages over energy, so counts and shares are approximate.", "A shell's centre is the mean energy of the middle 80% of its filled states, over all its element's atoms, and its marks are the means around their 10% and 90% points. Its count includes its share of the bonds, so a formally empty shell has one too.", "What a shell has below the lowest energy that is counted, as in the 2s bands of N, O and F, is left out, so its count can be short.", "Energies are from the Fermi level, and states are counted down to −12 eV, or −17 for Sn 5s. A shell may have gaps between its marks, so its centre is a mean and needn't be a level. Weight in a distant band can pull a mark far out, and the centre too.", "Densities of states are of both spins, and are converged to about 5%, except beside narrow peaks and in dips. Those at the Fermi level are averaged over about 0.1 eV, so beside a steep edge they take in its tail.", "The rest of the states lies in shells that aren't named, such as most elements' outer s, or in no orbital, as between the atoms. Most metals' empty p shells aren't projected on, so their neighbours' counts and shares take in part of that weight.", "These states are calculated without spin–orbit coupling, which would split Sn 5p.", "The remaining notes are on the crystal's structure and ground state.", "Without a U, r²SCAN can turn an insulating oxide or halide with moments into a metal.", "r²SCAN can give a metal moments that are too large, or that the real one lacks, and can choose the wrong order."], "caution": "The crystal's structure or ground state is in some doubt; see the notes after the results.", "values": {"filled_shells": {"Ag 4d": {"electrons_per_atom": 9.6, "centre_eV": -1.8, "lower_mark_eV": -4.3, "upper_mark_eV": -0.7}, "Sn 5s": {"electrons_per_atom": 0.6, "centre_eV": -7.88, "lower_mark_eV": -8.0, "upper_mark_eV": -7.1}, "Sn 5p": {"electrons_per_atom": 0.7, "centre_eV": -5.56, "lower_mark_eV": -6.0, "upper_mark_eV": -3.1}, "F 2p": {"electrons_per_atom": 5.6, "centre_eV": -4.05, "lower_mark_eV": -5.7, "upper_mark_eV": -1.7}}, "states_at_the_fermi_level_per_eV_per_atom": 0.39, "mean_states_per_eV_per_atom_in_ranges_from_the_fermi_level": {"−1.5 to 0 eV": 0.9, "−0.3 to 0 eV": 0.18, "0 to 0.3 eV": 0.44, "0 to 1.5 eV": 0.089}, "shares_at_the_fermi_level_percent": {"Ag 4d": 68, "F 2p": 30, "the rest": 1}, "states_at_the_fermi_level_per_eV_per_atom_of_its_element": {"Ag 4d": 0.99, "Sn 5s": 0.011, "Sn 5p": 0.007, "F 2p": 0.17}}, "structure": {"cell": {"a": 8.589, "c": 5.395}, "sites": [["Ag", "8h", 0.1978, 0.4134, 0], ["Sn", "2a", 0, 0, 0], ["F", "4d", 0, 0.5, 0.25], ["F", "16i", 0.1147, 0.1645, 0.2258]], "relaxed_in": "r²SCAN", "starting_structure": "a calculated one from the Alexandria database"}, "ground_state": {"method": "r²SCAN", "program": "our DFT code", "energy_above_hull_meV_per_atom": 69, "magnetic_order": "ferromagnetic", "kind_of_order_is_decided_in_this_method": false}, "notes_on_the_results": {"notes": ["Within 1.5 eV of the Fermi level the density of states, per eV and atom and averaged over about 0.1 eV, is highest (1.57) at −0.75 eV. It stays above half of that from −2.12 to −0.58 eV, which reaches beyond those 1.5 eV. Within 1.5 eV of the Fermi level it is lowest (0.000) at +1.00 eV.", "The remaining notes are on the crystal's structure and ground state.", "The magnetic order is undecided, since the lowest states are too close to rank with confidence.", "The ground state's Fermi level lies about 0.2 eV below a gap of about 1.6 eV, with 2 holes between them for every 15 atoms."]}, "run_times": {"this_property": ["Our DFT code, r²SCAN single point with density of states (15 atoms, 8×8×8 k-mesh, 15×15×15 k-mesh for the density of states, spin-polarised): 90 s on 16 vCPUs (AMD EPYC)."]}}